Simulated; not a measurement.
{"material": "amorphous Si₇₀Al₁₆Zr₁₄ oxynitride with 38% N", "nominal_atomic_percent": {"Al": 6.12, "N": 23.46, "O": 38.28, "Si": 26.78, "Zr": 5.36}, "how_its_cells_were_made": "The learned potential PET-MAD-S 1.6 cooled 6 melts of about 102 atoms (starting temperature 4000 to 4100 K) at 87 to 91 K/ps, with its pressure corrected to DFT's, to 45% of their starting temperature, and then to 300 K in a few ps. VASP, in r²SCAN+rVV10 without spin, then relaxed each glass's atoms and volume at 0 K. Springs kept the hot anions from pairing. So fast a quench leaves more disorder than a real glass has, and the composition may really crystallise or unmix.", "cell": "Number 5 of 6. One cell's values scatter about the glass's.", "atoms_in_the_cell": {"Al": 6, "N": 24, "O": 39, "Si": 28, "Zr": 5}, "structure": {"method": "A learned potential's quench, last relaxed in r²SCAN+rVV10 by our DFT code.", "cubic_cell_side_angstrom": 10.84, "positions_angstrom": {"Al": [[1.71, 6.98, 5.02], [9.24, 7.99, 4.46], [8.84, 0.59, 3.99], [9.81, 5.81, 5.81], [2.72, 4.3, 10.0], [6.9, 9.25, 7.01]], "N": [[0.3, 10.65, 7.16], [5.38, 2.23, 1.82], [9.53, 5.88, 7.71], [1.92, 8.5, 8.78], [6.45, 7.46, 7.01], [8.3, 3.47, 7.29], [4.29, 3.43, 10.37], [0.97, 6.11, 1.76], [2.38, 4.04, 8.24], [6.19, 10.6, 1.97], [2.8, 6.95, 3.48], [1.79, 0.1, 4.67], [3.42, 10.71, 2.11], [2.32, 8.32, 0.68], [8.31, 6.62, 5.19], [6.17, 4.88, 1.0], [3.71, 4.83, 1.69], [5.03, 7.82, 2.09], [1.38, 9.11, 3.04], [6.18, 1.38, 9.6], [9.54, 1.35, 5.62], [3.02, 10.45, 7.28], [10.3, 3.97, 5.27], [8.31, 10.81, 10.63]], "O": [[5.79, 3.73, 8.12], [3.06, 10.84, 10.15], [6.33, 2.22, 5.91], [5.47, 6.88, 4.59], [9.81, 9.8, 4.18], [4.05, 6.16, 7.4], [10.81, 1.02, 3.22], [10.78, 7.1, 4.87], [0.22, 6.77, 9.9], [2.8, 6.13, 10.13], [8.82, 3.82, 0.91], [5.49, 6.7, 9.6], [1.48, 3.97, 0.5], [4.4, 8.56, 8.12], [8.36, 7.97, 2.97], [6.39, 4.88, 5.89], [7.28, 0.12, 4.56], [3.66, 3.73, 6.17], [4.8, 9.35, 0.03], [5.71, 10.55, 6.52], [8.56, 9.61, 6.49], [1.81, 5.57, 6.01], [9.72, 8.73, 0.96], [1.62, 3.68, 3.15], [10.23, 4.0, 9.42], [1.84, 1.94, 6.44], [2.38, 8.17, 6.07], [8.42, 1.57, 2.64], [10.73, 9.97, 9.74], [8.69, 6.25, 0.85], [8.86, 8.18, 9.46], [10.56, 8.23, 7.62], [4.05, 1.85, 8.16], [4.78, 0.91, 4.18], [8.62, 0.75, 8.1], [7.14, 8.31, 0.66], [6.65, 9.86, 8.69], [7.81, 4.91, 9.61], [4.06, 9.14, 4.23]], "Si": [[1.77, 0.25, 6.4], [0.44, 10.34, 3.69], [4.9, 0.77, 2.52], [7.48, 0.34, 9.21], [2.97, 2.78, 7.31], [1.77, 7.58, 2.22], [8.47, 7.79, 1.43], [6.71, 6.48, 5.62], [6.0, 0.73, 5.28], [2.06, 4.76, 1.96], [3.26, 9.85, 0.57], [5.18, 2.68, 9.18], [9.34, 9.48, 10.41], [0.53, 9.43, 8.35], [9.31, 2.93, 6.08], [9.44, 0.09, 6.84], [6.62, 3.57, 6.75], [2.92, 8.77, 7.42], [5.87, 9.09, 1.32], [2.97, 5.05, 6.96], [2.85, 9.98, 3.58], [5.22, 7.08, 8.08], [1.81, 7.43, 10.09], [7.7, 4.92, 0.41], [9.89, 7.2, 8.64], [4.39, 7.61, 3.65], [4.89, 3.69, 1.15], [8.97, 4.52, 8.52]], "Zr": [[10.5, 4.91, 0.33], [7.31, 1.32, 1.14], [0.8, 2.51, 4.42], [4.57, 10.65, 8.77], [4.72, 6.41, 0.59]]}}, "density": {"method": "The volume that VASP's r²SCAN+rVV10 gave after the learned potential's quench.", "known_error": "It was 4% from the measured density (root mean square) in 45 oxide glasses and dense films.", "g_per_cm3": 3.08}, "thermal_conductivity": {"method": "Calculated by the harmonic theory of Allen and Feldman, in r²SCAN+rVV10 without spin, by our plane-wave PAW DFT code. That relaxed the cell's atoms again at its volume, to 0.003 eV/Å, and found its force constants by perturbation theory, at 500 eV and Γ. They were interpolated to 4×4×4 wavevectors, with the long-ranged forces of the Born charges. A mode's diffusivity sums its couplings to the others by the heat flux, and we gave that sum's delta function a Gaussian's standard deviation of 1.6 meV, which is four spacings of the lower half of the modes. The modes have Bose–Einstein statistics, and the structure is frozen at every temperature. Anharmonicity, the long free paths of sound waves, any electrons' heat and a film's interfaces are left out.", "known_error": "It usually reads low, and it failed its check on films. For about 55 bulk oxide glasses at room temperature, it gave a median 0.8 of the measured value, and 0.65 to 1.1 for eight in ten. About a quarter of those were measured as diffusivities, which we multiplied by our own heat capacities. For 19 oxide and nitride films the median was 0.8 too, but that range was 0.5 to 1.6, and it predicted the changes between one laboratory's films no better than assuming none. In–Zn and In–Ga–Zn oxides read 0.45 to 0.75, and no oxide of Hf or Zr could be checked. Other temperatures are nearly unchecked, and the cold values can be much lower still, as Si₃N₄'s was at 100 K.", "at_300_k_w_per_m_k": 0.93, "along_x_y_and_z_at_300_k_w_per_m_k": [0.939, 0.995, 0.858], "by_temperature_w_per_m_k": {"100 K": 0.402, "150 K": 0.597, "200 K": 0.742, "250 K": 0.849, "300 K": 0.93, "400 K": 1.04, "500 K": 1.11, "600 K": 1.15}}, "dielectric_response": {"method": "Perturbation theory in r²SCAN+rVV10 by our DFT code, on a shifted 2×2×2 mesh, with the ions' part from the harmonic modes at Γ. One soft mode can dominate that part in a cell.", "known_error": "These weren't themselves checked against measurements. In 356 oxide cells both constants were a median 2% above those of a method in VASP, whose static constant erred by about 25% against measured oxides. That one was 1.6 to 1.8 times too high for five of nine films with much La or Zr, and only 0.4 to 0.6 of the four highest measured constants, those of Nb₂O₅, SrTa₂O₆, LaLuO₃ and a bismuth borate.", "electronic_dielectric_constant": 3.3, "static_dielectric_constant": 7.86, "mean_born_charges_e": {"Al": 2.87, "N": -2.29, "O": -1.92, "Si": 3.22, "Zr": 4.47}}, "run_times": ["r²SCAN+rVV10 relaxation, perturbation theory with a field and Allen–Feldman sums in our DFT code (102 atoms): 379 s on 16 vCPUs (AMD EPYC)."]}